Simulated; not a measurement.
{"formula": "Ti4Ni3Zn", "space_group": "R-3m", "property": "orbital make-up of the electronic states", "method": {"name": "r²SCAN, with Löwdin's projections of the states", "program": "our DFT code", "known_error": "In our tests on 61 crystals, our DFT code and VASP agreed within 0.05 eV on a centre and 1 point on a share nine times in ten, but another choice of orbitals often changes a share by 10 to 60% of itself, and typically moves a centre by 0.1 eV, or by 0.3 for an early metal's d and 0.7 for a metal's p."}, "notes": ["Our DFT code projects the states on free atoms' orbitals, made orthogonal by Löwdin's method, and our own script averages over energy, so counts and shares are approximate.", "A shell's centre is the mean energy of the middle 80% of its filled states, over all its element's atoms, and its marks are the means around their 10% and 90% points. Its count includes its share of the bonds, so a formally empty shell has one too.", "In our tests against measurement (in arXiv:1505.05245 and arXiv:2007.11150), r²SCAN put the d states of Zn and Cd 1.6 to 3.2 eV too high.", "Energies are from the Fermi level, and states are counted down to −12 eV, or −17 for Ti 3d and Zn 3d. A shell may have gaps between its marks, so its centre is a mean and needn't be a level. Weight in a distant band can pull a mark far out, and the centre too.", "Densities of states are of both spins, and are converged to about 5%, except beside narrow peaks and in dips. Those at the Fermi level are averaged over about 0.1 eV, so beside a steep edge they take in its tail.", "The rest of the states lies in shells that aren't named, such as most elements' outer s, or in no orbital, as between the atoms. Most metals' empty p shells aren't projected on, so their neighbours' counts and shares take in part of that weight.", "The remaining notes are on the crystal's structure and ground state.", "r²SCAN can give a metal moments that are too large, or that the real one lacks, and can choose the wrong order."], "caution": "The crystal's structure or ground state is in some doubt; see the notes after the results.", "values": {"filled_shells": {"Ti 3d": {"electrons_per_atom": 3.0, "centre_eV": -1.97, "lower_mark_eV": -4.1, "upper_mark_eV": -0.3}, "Ni 3d": {"electrons_per_atom": 8.8, "centre_eV": -2.47, "lower_mark_eV": -3.4, "upper_mark_eV": -1.2}, "Zn 3d": {"electrons_per_atom": 9.9, "centre_eV": -7.39, "lower_mark_eV": -7.5, "upper_mark_eV": -7.3}}, "states_at_the_fermi_level_per_eV_per_atom": 0.89, "mean_states_per_eV_per_atom_in_ranges_from_the_fermi_level": {"−1.5 to 0 eV": 0.81, "−0.3 to 0 eV": 0.94, "0 to 0.3 eV": 1.08, "0 to 1.5 eV": 1.09}, "shares_at_the_fermi_level_percent": {"Ti 3d": 63, "Ni 3d": 22, "the rest": 15}, "states_at_the_fermi_level_per_eV_per_atom_of_its_element": {"Ti 3d": 1.12, "Ni 3d": 0.53, "Zn 3d": 0.022}}, "structure": {"cell": {"a": 4.27, "c": 21.086}, "sites": [["Ti", "6c", 0, 0, 0.1186], ["Ti", "6c", 0, 0, 0.3701], ["Ni", "3a", 0, 0, 0], ["Ni", "6c", 0, 0, 0.2377], ["Zn", "3b", 0, 0, 0.5]], "relaxed_in": "r²SCAN", "starting_structure": "a calculated one from the Alexandria database"}, "ground_state": {"method": "r²SCAN", "program": "our DFT code", "energy_above_hull_meV_per_atom": 66, "magnetic_order": "antiferromagnetic"}, "notes_on_the_results": {"notes": ["Within 1.5 eV of the Fermi level the density of states, per eV and atom and averaged over about 0.1 eV, is highest (1.47) at +1.10 eV. Within 1.5 eV of the Fermi level it is lowest (0.49) at −1.45 eV.", "The remaining notes are on the crystal's structure and ground state.", "In its magnetic order, a distortion strains the crystal by up to 2.2% and shifts atoms by up to 0.06 Å, which is averaged out in the structure that is given."]}, "run_times": {"this_property": ["Our DFT code, r²SCAN single point with density of states (16 atoms, 405 k-points, 2,304-point k-mesh for the density of states, spin-polarised): 7.4 min on 16 vCPUs (AMD EPYC)."]}}